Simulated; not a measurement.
{"formula": "Ni2PdPt8", "space_group": "C2/m", "property": "plasma frequency and Fermi velocity", "method": {"name": "r²SCAN", "program": "The DFT code and BoltzTraP2 26.3.1", "known_error": "In our tests on 28 metals, its plasma frequencies missed the measured ones by 13% in the median and were mostly too high, most of all in the magnets Fe and FeSn, at 1.7 and 2.6 times the measured."}, "notes": ["The sums over the Fermi surface are at 300 K, without spin–orbit coupling. The plasma frequency is Drude's, unscreened. All electrons are taken to have one mean free path λ, which isn't calculated. Correlations that make electrons heavier are left out.", "These are the figures of the magnetic order that is given, and can change much with that order.", "The remaining notes are on the crystal's structure and ground state.", "r²SCAN can give a metal moments that are too large, or that the real one lacks, and can choose the wrong order."], "caution": "Some of these results are doubtful; see the notes after them.", "structure": {"cell": {"a": 13.977, "b": 3.865, "c": 6.169, "beta": 105.97}, "sites": [["Ni", "4i", 0.2724, 0, 0.3618], ["Pd", "2a", 0, 0, 0], ["Pt", "4i", 0.0981, 0, 0.4608], ["Pt", "4i", 0.1831, 0, 0.9188], ["Pt", "4i", 0.3559, 0, 0.7967], ["Pt", "4i", 0.4518, 0, 0.2731]], "relaxed_in": "r²SCAN", "starting_structure": "a calculated one from the Alexandria database"}, "values": {"plasma_frequency_eV": 4.28, "rms_fermi_velocity_1e5_m_per_s": 3.25, "resistivity_times_mean_free_path_1e-16_ohm_m2": 10.3, "lowest_plasma_frequency_eV": 4.2, "highest_plasma_frequency_eV": 4.32, "resistivity_times_mean_free_path_along_best_axis_1e-16_ohm_m2": 9.33, "resistivity_times_mean_free_path_along_worst_axis_1e-16_ohm_m2": 11.0, "spin_polarisation_of_current_percent": -1}, "ground_state": {"method": "r²SCAN", "program": "dft", "energy_above_hull_meV_per_atom": 10, "magnetic_order": "ferromagnetic"}, "notes_on_the_results": {"notes": ["The plasma frequency is 4.20 eV at 21° from c and 4.32 across that direction, with a root mean square of 4.28.", "The resistivity times λ is 9.33 × 10⁻¹⁶ Ω m² along b, 10.6 normal to the ab plane and 11.0 along a, with a harmonic mean of 10.3.", "The mean plasma frequency is 3.01 eV for the majority spin and 3.04 eV for the minority spin, which add in squares. In these sums the two spins have 0.38 and 0.59 states per eV and atom, with root-mean-square velocities of 3.66 and 2.95 × 10⁵ m/s. With one relaxation time, the current's spin polarisation is 1%, in favour of the minority spin.", "A check of the slopes at some points suggests that the interpolation makes the plasma frequency about 6% too low."]}, "run_times": {"this_property": ["r²SCAN single point with band energies, 35 runs (11 atoms, 640 k-points, spin-polarised): from 41 s (bands at 128 k-points) to 3.2 min (bands at 404 k-points) on 16 vCPUs, summing to 51 min.", "BoltzTraP2, band interpolation and Boltzmann transport, 4 runs (11 atoms): from 9 s (20 bands, 128 irreducible k-points) to 55 s (20 bands, 2,799 irreducible k-points) on 4 vCPUs (Intel Xeon), summing to 89 s.", "BoltzTraP2, band interpolation and Boltzmann transport (11 atoms, 20 bands, 7,676 irreducible k-points): 2.8 min on 32 vCPUs (AMD EPYC).", "Together these used 15 vCPU-hours."]}}